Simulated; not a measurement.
{"formula": "CeNiGe", "space_group": "P6_3/mmc", "property": "magnetic ground state among collinear orders", "method": {"name": "r²SCAN", "program": "dft", "known_error": "On compounds of Ce, Yb and the actinides in our tests, it told rightly whether a magnet has a net moment or is an antiferromagnet in 29 of 41, and gave moments to 30 of 43 that have no magnetic order. Its competing phases and elements may have used any of our builds. Put on one zero, their energies agreed within 0.13 meV per atom in nine of ten, but about one magnetic run in fifty ended in another state."}, "notes": ["The moments are spins alone, and a site's is that within a sphere whose radius is about 0.4 of its atom's shortest bond.", "r²SCAN leaves the 4f electron of trivalent Ce at the Fermi level, which can make an insulator a metal. A partly filled 4f shell has several states in r²SCAN, and a calculation can end in one that is up to 0.1 eV per atom above the lowest.", "In our tests on intermetallic compounds and pnictides of trivalent Ce, HSE06 closed so narrow a gap in about half, and widened it in most others. So the gap in r²SCAN can be too wide as well as too narrow, and the crystal may be a metal.", "The moment on Ce is the spin alone, without the orbital moment, which opposes the spin and is usually larger."], "caution": "Some of these results are doubtful; see the notes after them.", "structure": {"cell": {"a": 4.17, "c": 7.67}, "sites": [["Ce", "2a", 0, 0, 0], ["Ni", "2c", "1/3", "2/3", 0.25], ["Ge", "2d", "1/3", "2/3", 0.75]], "relaxed_in": "r²SCAN", "starting_structure": "a measured one from the Crystallography Open Database"}, "values": {"magnetic_order": "antiferromagnetic", "kind_of_order_is_decided_in_this_method": true, "net_moment_μB_per_formula_unit": 0.0, "site_moments_μB": {"Ce": [0.41, -0.41]}, "list_of_orders": [{"order": "spins opposed in all of the Ce–Ce pairs at 3.82 Å, 1/3 at 4.17 Å and 2/3 at 7.22 Å", "energy_meV_per_magnetic_atom": -2.1}, {"order": "the ground state's order (spins opposed in all of the Ce–Ce pairs at 3.82 Å, 2/3 at 4.17 Å and 2/3 at 7.22 Å)", "energy_meV_per_magnetic_atom": -2.1}, {"order": "spins opposed in all of the Ce–Ce pairs at 3.82 Å, none at 4.17 Å and none at 7.22 Å", "energy_meV_per_magnetic_atom": -1.8}, {"order": "spins opposed in half of the Ce–Ce pairs at 3.82 Å, 2/3 at 4.17 Å and 2/3 at 7.22 Å", "energy_meV_per_magnetic_atom": -1.5}, {"order": "no moments", "energy_meV_per_magnetic_atom": 0}]}, "ground_state": {"method": "r²SCAN", "program": "dft", "energy_above_hull_meV_per_atom": 0}, "notes_on_the_results": {"notes": ["By their coarse meshes of k-points, the list's energies can be several meV off.", "The crystal's relaxation began in space group Pnma with 12 atoms in the primitive cell, and ended within 0.03 Å of the higher symmetry of space group P6_3/mmc.", "Spins are opposed in all of the Ce–Ce pairs at 3.84 Å and in 2/3 at 4.17 Å. The spins form alternating (012) layers, 2.6 Å apart.", "This is the lowest state found from 19 collinear starts. The list's distances and energies, per Ce, are from rougher runs with fewer k-points, on the structure relaxed from parallel spins. With the two compared states relaxed and with the full k-points, this state lies 3.4 meV per Ce below the state without moments. The order that is lowest in the list has no final run to set against this one, so the pattern of the opposed spins is in doubt. The list leaves out further states, from −1.1 up."]}}